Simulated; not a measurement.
{"formula": "Ba3Pd3In", "space_group": "Cmcm", "property": "electric field gradients and quadrupole couplings", "method": {"name": "r²SCAN", "program": "our DFT code", "known_error": "In our tests on 74 crystals, 83 quadrupole couplings of various elements lay typically 10% from the measured ones, and within 25% four times in five, though small ones can be far off."}, "notes": ["The gradients are for atoms at rest. Vzz is the tensor's principal value of largest size. A coupling is the size of eQVzz/h, for the isotope's tabulated quadrupole moment Q (Stone, IAEA, INDC(NDS)-0833, 2021). A site's number counts its element's sites in the structure's order.", "Spin–orbit coupling is left out, which can move the gradients at and beside In. In our tests it moved some heavy elements' by next to nothing, and Bi's in Bi₂Se₃ by over half."], "caution": "Some of these results are doubtful; see the notes after them.", "values": {"sites": {"Ba1": {"Vzz_1e21_V_per_m2": 6.49, "asymmetry": 0.78, "isotope": "137Ba", "quadrupole_coupling_size_MHz": 37.0, "highest_NQR_line_MHz": 20.3}, "Ba2": {"Vzz_1e21_V_per_m2": 11.7, "asymmetry": 0.65, "isotope": "137Ba", "quadrupole_coupling_size_MHz": 66.6, "highest_NQR_line_MHz": 35.6}, "Pd1": {"Vzz_1e21_V_per_m2": 10.8, "asymmetry": 0.87, "isotope": "105Pd", "quadrupole_coupling_size_MHz": 172, "highest_NQR_line_MHz": 46.5}, "Pd2": {"Vzz_1e21_V_per_m2": 9.03, "asymmetry": 0.62, "isotope": "105Pd", "quadrupole_coupling_size_MHz": 144, "highest_NQR_line_MHz": 40.6}, "In": {"Vzz_1e21_V_per_m2": 12.2, "asymmetry": 0.25, "Vzz_axis": "at 86° to its shortest bond (to Pd)", "isotope": "115In", "quadrupole_coupling_size_MHz": 228, "highest_NQR_line_MHz": 37.7}}}, "structure": {"cell": {"a": 4.603, "b": 11.81, "c": 15.117}, "sites": [["Ba", "4c", 0, 0.0056, 0.25], ["Ba", "8f", 0, 0.2833, 0.106], ["Pd", "4c", 0, 0.6923, 0.25], ["Pd", "8f", 0, 0.4307, 0.585], ["In", "4a", 0, 0, 0]], "relaxed_in": "r²SCAN", "starting_structure": "a calculated one from the Alexandria database"}, "ground_state": {"method": "r²SCAN", "program": "our DFT code", "energy_above_hull_meV_per_atom": 36, "magnetic_order": "none"}, "notes_on_the_results": {"notes": ["By Löwdin's projections, In's p orbital along the axis of Vzz holds 0.65 electrons, and the two across it 0.73 each on average. These counts move charge from anions to cations, so they compare only between sites with like neighbours, and to about 0.03 electron. In our tests an imbalance of under 0.2 electron followed the gradient poorly.", "The gradient at Pd1 and Pd2 is what is left of large parts that cancel. In our repeats of gradients over 0.3 × 10²¹ V/m² that passed our other checks, our DFT code's and VASP's sizes differed by over a quarter at 3 of 36 sites of Pd and 12 of 55 of Pt.", "At Ba1, Ba2, Pd1 and Pd2, a coarser mesh of k-points may change the gradient by up to a quarter, or by 0.04 × 10²¹ V/m² where it is small.", "Where the asymmetry is near 1, Vzz's sign and axis say little."]}, "run_times": {"this_property": ["Our DFT code, r²SCAN single point with electric field gradients, 2 runs (14 atoms): 17 s (288 k-points) and 27 s (480 k-points) on 16 vCPUs (AMD EPYC).", "Our DFT code, r²SCAN single point (14 atoms, 288 k-points): 26 s on 16 vCPUs (AMD EPYC).", "Together these used 19 vCPU-minutes."]}}